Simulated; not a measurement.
{"material": "A free film of rutile (P4₂/mnm) SnO2 with (101) faces, 2 layers of cations thick, at its crystal's own lattice, bare", "series": ["A free film of rutile (P4₂/mnm) SnO2 with (101) faces, at its crystal's own lattice, bare. What changes is the thickness.", "A free film of a compound in the phase rutile (P4₂/mnm) with (101) faces, 2 layers of cations thick, at its crystal's own lattice, bare. What changes is the compound."], "method": "Plane-wave PAW DFT in VASP 6.6.1, with static nuclei and a 600 eV cutoff, on a neutral periodic film of Sn4O8 with 14 Å of vacuum and a dipole correction. It was cut from the crystal's r²SCAN+rVV10 structure (indexed on a cell of 4.748, 4.748 and 3.201 Å at 90.0°, 90.0° and 90.0°), with a face of 4.748 × 5.726 Å at 90.0°. Energies are on a 2×3 k-mesh that is shifted off Γ. Levels are on a 4×4 one with Γ, which can miss a band's edge, and so are HSE06's energies, as differences from r²SCAN+rVV10's. One-shot HSE06 is HSE06's energy and levels on r²SCAN+rVV10's orbitals, without self-consistency. There is no vibrational energy, substrate or electrode. The learned potential PET-MAD, with an electrostatic term of ours, relaxed 178 arrangements of a face on 1 cut between the layers of cations, with the inside held, and then 10 whole films. It also relaxed 5 starts made from the forms that like films take at another thickness or strain, in a smaller cell or in a like compound. With steps from PET-MAD, r²SCAN+rVV10 relaxed 1 structure. No larger cell was searched, and no other phase unless this film or a like one fell into it. Every atom was free, with no symmetry. The other functionals' values are single points on that structure and on its crystal's. By our own marks, a film keeps its phase if at most a twentieth of its middle layers' bonds break, as few are new, and as vectors they lie within 0.35 Å of the crystal's on average. A bond that moves by over 1.2 Å counts as broken.", "known_errors": ["r²SCAN+rVV10's bare surface energies, as means over Wulff shapes, against 17 measured on oxides, nearly all by calorimetry on powders: 28% off on average (our mark is 25%), and 7 are too large in size; the changes between them are 79% off (mark 50%), and 37 of 49 go the right way. This missed our marks. The measurements disagree too: monoclinic ZrO2 has 3.45 J/m² by its heat of solution (Radha et al., 2009), and 1.93 by that of adsorbing water (Drazin and Castro, 2015).", "r²SCAN+rVV10's shifts of the outer atoms, against 18 from diffraction on TiO2, Al2O3, MgO and ZnO: 64% off on average (our mark is 40%), and 12 are too large in size; 16 of 18 have the right sign. This missed our marks.", "The crystals' ionisation energies in HSE06, one-shot or self-consistent, against 9 from photoemission on oxides and GaN: 7% off on average (our mark is 10%), and 3 are too large in size; the changes between them are 71% off (mark 50%), and 24 of 27 go the right way. This missed our marks.", "A search with twice the effort, from another seed, found a lower form, by over 0.02 J/m², in 0 of 40 bare films that keep their phase. The largest gain was 0.00 J/m², or 0% of their mean surface energy.", "The records give the forms so found, but a film with no such start may have missed as much.", "In PBEsol, Quantum ESPRESSO's energies for each area differ from VASP's by 1.1% on average, in 82 of our bare films.", "On average over the 16 of our bare SnO2 films that had both, one-shot HSE06 differs from self-consistent HSE06 by 1.1% in the energy for each area, +0.05 eV (+0.6%) in the ionisation energy and +0.01 eV (+0.5%) in the gap."], "thickness_at_the_crystal's_density_nm": 0.53, "r²SCAN+rVV10_phase": "Of the 12 bonds that its middle has as cut, it has broken 0, and it has made 0 new. As vectors they lie 0.31 Å from the crystal's. The coordination there is 4.8. So it keeps its phase.", "energies": {"about": "The film's energy over that of its crystal, for the area of its two faces, so it's their mean.", "surface_energy_J_per_m2": {"r²SCAN+rVV10": 1.807, "r²SCAN": 1.613, "PBEsol": 1.445, "LDA": 1.684, "one-shot HSE06": 1.52, "HSE06": 1.504, "spread_as_percent_of_the_main_value": 20}, "the_compound's_usual_phase": "rutile (P4₂/mnm)", "the_film's_energy_over_that_phase's_crystal_meV_per_cation": {"r²SCAN+rVV10": 1532.8, "r²SCAN": 1368.1, "PBEsol": 1225.8, "LDA": 1429.0, "one-shot HSE06": 1289.2, "HSE06": 1276.1}}, "r²SCAN+rVV10_stress": {"about": "The film's stress beyond its crystal's, as the mean of its two faces. It's positive where a face would shrink, and x is along the cell's first axis.", "surface_stress_N_per_m": {"xx": 2.33, "yy": 2.63, "xy": 0.0}}, "levels_eV": {"the_top's_vacuum_over_the_bottom's": {"r²SCAN+rVV10": 0.0, "r²SCAN": 0.0, "PBEsol": 0.0, "LDA": 0.0, "HSE06": 0.0}, "about_the_edges": "Against the vacuum beside each face. The film's own edges are its last filled and first empty levels, wherever in the film they lie. The crystal's edges are those of the bulk, placed by the mean potential at the middle layers' cations, so they leave out surface states and confinement.", "the_film's_own_edges": {"r²SCAN+rVV10": {"top": {"ionisation_energy": 7.62, "electron_affinity": 6.15}, "bottom": {"ionisation_energy": 7.62, "electron_affinity": 6.15}, "gap": 1.46}, "one-shot HSE06": {"top": {"ionisation_energy": 8.49, "electron_affinity": 6.02}, "bottom": {"ionisation_energy": 8.49, "electron_affinity": 6.02}, "gap": 2.47}, "HSE06": {"top": {"ionisation_energy": 8.45, "electron_affinity": 5.97}, "bottom": {"ionisation_energy": 8.45, "electron_affinity": 5.97}, "gap": 2.48}}, "the_crystal's_edges": {"r²SCAN+rVV10": {"top": {"ionisation_energy": 7.93, "electron_affinity": 6.15}, "bottom": {"ionisation_energy": 7.93, "electron_affinity": 6.15}, "gap": 1.78}, "one-shot HSE06": {"top": {"ionisation_energy": 8.78, "electron_affinity": 5.92}, "bottom": {"ionisation_energy": 8.78, "electron_affinity": 5.92}, "gap": 2.87}, "HSE06": {"top": {"ionisation_energy": 8.79, "electron_affinity": 5.91}, "bottom": {"ionisation_energy": 8.79, "electron_affinity": 5.91}, "gap": 2.88}}}, "r²SCAN+rVV10_structure": {"about": "Coordinations are Hoppe's effective ones, with their weighted bond lengths. An anion's charge is Bader's, with its hydrogens'. A face's anions are those down to 1.2 Å under its outer layer of cations.", "space_group_within_0.05_A": "P2_1/c", "its_cut_leaves_two_like_faces": true, "the_crystal": {"coordination": 6.0, "bond_A": 2.061, "bader_charge_e": 2.6, "anions": ["4 O on 3 cations at 2.06 Å, -1.30 e"]}, "layers_of_cations_from_the_top": {"coordination": [4.8, 4.8], "bond_A": [2.039, 2.039], "bader_charge_e": [2.47, 2.47]}, "spacings_between_them_A": [2.508], "their_changes_from_the_crystal's_percent": [-5.5], "each_face's_anions_and_any_foreign_ones_inside": {"top": ["2 O on 2 cations at 1.97 Å, -1.19 e", "2 O on 3 cations at 2.11 Å, -1.28 e"], "bottom": ["2 O on 2 cations at 1.97 Å, -1.19 e", "2 O on 3 cations at 2.11 Å, -1.28 e"]}, "cell_A": [[4.748, 0.0, 0.0], [0.0, 5.726, 0.0], [0.0, 0.0, 18.3]], "fractional_positions": {"O": "0.1875 0.1745 0.6175; 0.3127 0.6745 0.6175; 0.6921 0.0862 0.5367; 0.8079 0.5862 0.5366; 0.1922 0.8507 0.4634; 0.3079 0.3506 0.4633; 0.6875 0.7624 0.3825; 0.8125 0.2624 0.3825", "Sn": "0.0477 0.8915 0.5685; 0.4523 0.3914 0.5685; 0.5477 0.0454 0.4315; 0.9523 0.5454 0.4315"}}, "run_times": ["a crystal's r²SCAN+rVV10 relaxation in VASP, with steps from PET-MAD, 2 runs (6 to 12 atoms): 398 to 861 s each on 16 vCPUs (AMD EPYC).", "a search of the faces with the learned potential PET-MAD, 2 runs (12 atoms): 68 to 85 s each on 16 vCPUs (AMD EPYC).", "a film's r²SCAN+rVV10 relaxation in VASP, with steps from PET-MAD (12 atoms): 306 s on 8 vCPUs (AMD EPYC).", "relaxations with the learned potential PET-MAD, 2 runs (12 atoms): 24 to 52 s each on 8 vCPUs (AMD EPYC, Intel Xeon).", "a film's single points in VASP, in r²SCAN+rVV10, r²SCAN, PBEsol and the LDA, with Bader's charges by critic2 (12 atoms): 666 s on 8 vCPUs (AMD EPYC).", "a film's one-shot HSE06 single point in VASP, after one in r²SCAN+rVV10 (12 atoms): 212 s on 16 vCPUs (AMD EPYC).", "a film's HSE06 single point in VASP, after one in r²SCAN+rVV10 (12 atoms): 1,937 s on 16 vCPUs (AMD EPYC).", "a crystal's single points in VASP, in r²SCAN+rVV10, r²SCAN, PBEsol and the LDA, with Bader's charges by critic2 (6 atoms): 233 s on 8 vCPUs (AMD EPYC).", "a crystal's one-shot HSE06 single point in VASP, after one in r²SCAN+rVV10, 2 runs (6 atoms): 336 to 343 s each on 16 vCPUs (AMD EPYC).", "a crystal's HSE06 single point in VASP, after one in r²SCAN+rVV10, 2 runs (6 atoms): 9,553 to 13,632 s each on 32 vCPUs (AMD EPYC).", "a crystal's single points in VASP, in r²SCAN+rVV10, r²SCAN, PBEsol and the LDA, with Bader's charges by critic2 (6 atoms): 265 s on 16 vCPUs (Intel Xeon)."]}